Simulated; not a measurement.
{"formula": "Te2Se", "space_group": "P6_3mc", "property": "Seebeck coefficient against doping and temperature", "of": {"carriers": "electrons"}, "method": {"name": "Boltzmann equation at a constant relaxation time, on r²SCAN's bands with spin–orbit coupling and without rVV10", "program": "The DFT code and BoltzTraP2 26.3.1", "known_error": "In our tests on 18 doped crystals with gaps under 1 eV in r²SCAN, it missed 76 measured coefficients by 24 μV/K in the median, and nine in ten by under 100. Our checks add no k-points between the lines that a note describes, so a value can occasionally be off by several times what they show, above all where many bands cross near an edge, as in a supercell."}, "notes": ["The undoped values hang on the gap, and the coefficient above all on the assumption that electrons and holes have the same relaxation time. At 300 K they hold only for a perfect crystal, since a real one's defects can outnumber so few carriers.", "Each mass is that of one parabolic band with as many electrons and the same conductivity or Seebeck coefficient. Those are of the electrons alone, and count the undoped crystal's own among them.", "The values without an axis are for grains of all orientations side by side.", "While one sign of carrier conducts, the coefficient depends on how the relaxation time changes with energy, and not on its length. The second set of values has scattering in proportion to the density of states, which in doped crystals missed measurements by more, nearly always falling short, and sometimes had the wrong sign.", "Doping only moves the Fermi level in the static crystal's bands, which is crude at 10²¹ per cm³. Phonon drag and polarons are left out, and whether the crystal can be so doped or so heated isn't calculated.", "The remaining notes are on the crystal's structure and ground state.", "Without spin–orbit coupling, a narrow gap in r²SCAN+rVV10 of a compound of Sb, Te, Hg or Tl can be too wide as well as too narrow.", "With spin–orbit coupling a gap in r²SCAN+rVV10 is usually too narrow, so it needn't be nearer the real one than the gap without."], "caution": "Some of these results are doubtful; see the notes after them.", "values": {"net_doping_per_cm3": [1e+18, 1e+19, 1e+20, 1e+21], "seebeck_coefficient_microvolt_per_K": {"300 K": [-300, -131, -88, -24], "600 K": [-101, -231, -150, -51], "900 K": [-41, -109, -191, -74]}, "seebeck_coefficient_with_scattering_by_density_of_states_microvolt_per_K": {"300 K": [-262, -83, 7, -17], "600 K": [-236, -147, -14, -25], "900 K": [-160, -146, -56, -24]}, "seebeck_coefficient_by_axis_microvolt_per_K": {"a": {"300 K": [-303, -134, -85, -25], "600 K": [-147, -236, -146, -51], "900 K": [-84, -141, -190, -74]}, "c": {"300 K": [-286, -113, -108, -22], "600 K": [88, -200, -173, -47], "900 K": [116, 25, -198, -74]}}, "conductivity_over_relaxation_time_1e18_per_ohm_m_s": {"300 K": [0.11, 1.1, 8.8, 43], "600 K": [0.4, 1.0, 7.7, 42], "900 K": [1.9, 2.1, 6.7, 39]}, "conductivity_over_relaxation_time_by_axis_1e18_per_ohm_m_s": {"a": {"300 K": [0.14, 1.4, 11, 52], "600 K": [0.48, 1.3, 9.8, 51], "900 K": [2.2, 2.5, 8.5, 48]}, "c": {"300 K": [0.056, 0.47, 3.7, 25], "600 K": [0.23, 0.45, 3.5, 23], "900 K": [1.2, 1.2, 3.3, 21]}}, "undoped_seebeck_coefficient_microvolt_per_K": {"300 K": -58, "600 K": -39, "900 K": -32}, "undoped_seebeck_coefficient_with_scattering_by_density_of_states_microvolt_per_K": {"300 K": -509, "600 K": -247, "900 K": -161}, "undoped_seebeck_coefficient_by_axis_microvolt_per_K": {"a": {"300 K": -147, "600 K": -95, "900 K": -76}, "c": {"300 K": 231, "600 K": 166, "900 K": 126}}, "undoped_conductivity_over_relaxation_time_1e18_per_ohm_m_s": {"300 K": 0.006, "600 K": 0.37, "900 K": 1.9}, "undoped_conductivity_over_relaxation_time_by_axis_1e18_per_ohm_m_s": {"a": {"300 K": 0.0069, "600 K": 0.44, "900 K": 2.2}, "c": {"300 K": 0.0043, "600 K": 0.23, "900 K": 1.2}}, "undoped_carriers_of_each_sign_per_cm3": {"300 K": 3.3e+16, "600 K": 2.6e+18, "900 K": 1.7e+19}, "fermi_level_above_the_conduction_band_bottom_eV": {"300 K": [-0.03, 0.05, 0.22, 0.44], "600 K": [-0.06, 0.01, 0.18, 0.43], "900 K": [-0.03, -0.01, 0.13, 0.42]}, "conductivity_mass_in_electron_masses": {"300 K": [0.25, 0.27, 0.32, 0.65], "600 K": [0.29, 0.3, 0.36, 0.68], "900 K": [0.38, 0.38, 0.43, 0.72]}, "seebeck_mass_in_electron_masses": {"300 K": [0.22, 0.24, 0.67, 0.8], "600 K": [0.33, 0.37, 0.66, 0.85], "900 K": [0.55, 0.57, 0.7, 0.85]}, "highest_power_factor_over_relaxation_time_1e10_W_per_m_K2_s": {"300 K": 8.0, "600 K": 21, "900 K": 32}, "doping_at_that_power_factor_per_cm3": {"300 K": 2e+20, "600 K": 2e+20, "900 K": 3e+20}, "seebeck_coefficient_at_that_power_factor_microvolt_per_K": {"300 K": -73, "600 K": -115, "900 K": -138}, "with_a_coefficient_of_at_least_100_microvolt_per_K": {"highest_power_factor_over_relaxation_time_1e10_W_per_m_K2_s": {"300 K": 1.9}, "doping_at_that_power_factor_per_cm3": {"300 K": 2e+19}, "seebeck_coefficient_at_that_power_factor_microvolt_per_K": {"300 K": -100}}, "gap_of_these_bands_eV": 0.31}, "structure": {"cell": {"a": 4.07, "c": 12.738}, "sites": [["Te", "2a", 0, 0, 0], ["Te", "2b", "1/3", "2/3", 0.1472], ["Se", "2b", "1/3", "2/3", 0.7738]], "relaxed_in": "r²SCAN+rVV10", "starting_structure": "a calculated one from the Open Quantum Materials Database"}, "ground_state": {"method": "r²SCAN+rVV10", "program": "dft", "energy_above_hull_meV_per_atom": 56, "magnetic_order": "none"}, "notes_on_the_results": {"notes": ["The undoped crystal's own electrons and holes change the coefficient by 10 μV/K or more up to 10¹⁹ per cm³ at 600 K and up to 10²⁰ at 900 K, and the second set's often at heavier doping and lower temperature too. Those values hang on the gap, and on giving electrons and holes the same relaxation time. r²SCAN usually makes a gap too narrow. HSE06 gives these bands a gap of 0.41 eV.", "The bands have a gap of 0.31 eV, against a gap of 0.62 eV without spin–orbit coupling.", "The sums count the calculated bands' states within 1.2 eV of the band edges, with BoltzTraP2's limit on the Fermi function's argument (fd._FD_XMAX) set to 60. For the second set, our script finds the mean squared velocity at each energy in bins of 0.005 meV, on up to eight randomly shifted k-meshes.", "BoltzTraP2 interpolated the bands from 1,297 k-points that symmetry leaves distinct, and misses further points near the edges by about 3 meV. The crystal's lattice planes lie up to 12.7 Å apart, so each k-point near a band edge was put on a line of 12 across the zone, at right angles to those planes. As a check, the sums were repeated with lines of half as many, and with a Fourier series that is smoother from one line to the next, each time with other random shifts. That changes the given tables of Seebeck coefficients and conductivities by 3% or less, with a coefficient's size taken as at least 86 μV/K and at most 500.", "The highest power factor is sought among the dopings of 10¹⁷ to 10²¹ per cm³ that give the coefficient the carriers' own sign, and leave the Fermi level within 0.5 eV of the gap. At 300 K its coefficient is under 100 μV/K in size, so the carriers' own conduction of heat would leave a poor thermoelectric.", "The remaining notes are on the crystal's structure and ground state.", "The crystal's relaxation began in space group Cmc2_1 with 6 atoms in the primitive cell, and ended within 0.03 Å of the higher symmetry of space group P6_3mc.", "The crystal lies 56 meV per atom above another structure of this formula, one from our own calculations in space group C2, whose strongest bonds, judged by their lengths, form chains."]}, "run_times": {"this_property": ["r²SCAN single point, 2 runs (6 atoms): 11 s (48 k-points) and 18 s (243 k-points) on 4 vCPUs (AMD EPYC).", "r²SCAN single point with band energies, 4 runs (6 atoms, 128 k-points): from 14 s (bands at 10 k-points) to 35 s (bands at 147 k-points) on 4 vCPUs (AMD EPYC), summing to 93 s.", "r²SCAN+SOC single point with band energies, 4 runs (6 atoms, 96 k-points): from 24 s (bands at 50 k-points) to 70 s (bands at 254 k-points) on 16 vCPUs (AMD EPYC), summing to 2.9 min.", "r²SCAN+SOC single point with band energies, 4 runs (6 atoms, 96 k-points): from 5.1 min (bands at 201 k-points) to 7.0 min (bands at 200 k-points) on 4 vCPUs (Intel Xeon), summing to 23 min.", "BoltzTraP2, band interpolation and Boltzmann transport, 3 runs (6 atoms, 18 bands): from 59 s to 87 s (both of those: 1,297 irreducible k-points) on 4 vCPUs (AMD EPYC), summing to 3.7 min.", "Together these used 2.7 vCPU-hours."]}}